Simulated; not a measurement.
{"formula": "Ba2HCl2F", "space_group": "P4/nmm", "property": "band gap", "method": {"name": "HSE06, without phonons or spin–orbit coupling, but for the values that name the coupling", "program": "dft"}, "notes": ["HSE06's band edges were sought on its k-mesh, at points where the ground state's bands lie at or near their edges, and where its own levels pointed to a narrower gap. So a place that symmetry doesn't fix is usually taken from those bands, and is only rough.", "Coordinates of k are in the reciprocal axes of the conventional cell."], "values": {"band_gap_eV": 4.87, "gap_type": "indirect", "valence_top_at": "near k = (0.32, 0, 0.5)", "conduction_bottom_at": "Z", "least_direct_gap_eV": 5.01, "least_direct_gap_at": "Z", "band_gap_with_spin_orbit_eV": 4.86}, "structure": {"origin_choice": 2, "cell": {"a": 4.403, "c": 14.471}, "sites": [["Ba", "2c", 0.25, 0.25, 0.1036], ["Ba", "2c", 0.25, 0.25, 0.6021], ["H", "2a", 0.75, 0.25, 0], ["Cl", "2c", 0.25, 0.25, 0.3254], ["Cl", "2c", 0.25, 0.25, 0.8264], ["F", "2b", 0.75, 0.25, 0.5]], "relaxed_in": "r²SCAN", "starting_structure": "a calculated one, made by putting other elements into a structure from the Materials Project or the Crystallography Open Database and relaxing it with the learned potential PET-OMat"}, "ground_state": {"method": "r²SCAN", "program": "dft", "energy_above_hull_meV_per_atom": 0, "band_gap_eV": 4.13, "magnetic_order": "none"}, "notes_on_the_results": {"notes": ["The gap with spin–orbit coupling is HSE06's, less the 0.01 eV that the coupling takes from the gap in r²SCAN on this structure."], "on_the_method": {"known_error": "In our tests on ten ionic halides to which it gave 4 to 6 eV, HSE06 was 1.1 to 2.6 eV narrower than the measured band gap."}}, "run_times": {"this_property": ["HSE06 single point with band energies (12 atoms, 18 k-points, bands at 5 k-points): 9 s on 16 vCPUs (AMD EPYC).", "r²SCAN+SOC single point with band energies (12 atoms, 32 k-points, with a search for the band edges over many further k-points): 6 s on 16 vCPUs (AMD EPYC).", "Together these used 4.0 vCPU-minutes.", "Of these, the runs added for a study of the band edges with spin–orbit coupling (methods run: r²SCAN+SOC) used 96 vCPU-seconds.", "A calculation may also rest on runs that weren't added for it."]}}